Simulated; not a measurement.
{"formula": "La3YGa4", "space_group": "P4/mmm", "property": "electric field gradients and quadrupole couplings", "method": {"name": "r²SCAN", "program": "dft", "known_error": "In our tests on 74 crystals, 83 quadrupole couplings of various elements lay typically 10% from the measured ones, and within 25% four times in five, though small ones can be far off."}, "notes": ["The gradients are for atoms at rest. Vzz is the tensor's principal value of largest size. A coupling is the size of eQVzz/h, for the isotope's tabulated quadrupole moment Q (Stone, IAEA, INDC(NDS)-0833, 2021). A site's number counts its element's sites in the structure's order."], "caution": "Some of these results are doubtful; see the notes after them.", "values": {"sites": {"La1": {"Vzz_1e21_V_per_m2": -2.58, "asymmetry": 0.0, "isotope": "139La", "quadrupole_coupling_size_MHz": 12.9, "highest_NQR_line_MHz": 2.75}, "La2": {"Vzz_1e21_V_per_m2": -2.99, "asymmetry": 0.0, "isotope": "139La", "quadrupole_coupling_size_MHz": 14.9, "highest_NQR_line_MHz": 3.19}, "Y": {"Vzz_1e21_V_per_m2": 2.82, "asymmetry": 0.0}, "Ga1": {"Vzz_1e21_V_per_m2": -1.47, "asymmetry": 0.0, "Vzz_axis": "along c", "isotope": "69Ga", "quadrupole_coupling_size_MHz": 6.1, "highest_NQR_line_MHz": 3.05}, "Ga2": {"Vzz_1e21_V_per_m2": 0.54, "asymmetry": 0.0, "Vzz_axis": "along c (towards a neighbouring Ga)", "isotope": "69Ga", "quadrupole_coupling_size_MHz": 2.23, "highest_NQR_line_MHz": 1.12}}}, "structure": {"cell": {"a": 3.707, "c": 14.997}, "sites": [["La", "1a", 0, 0, 0], ["La", "2g", 0, 0, 0.2575], ["Y", "1b", 0, 0, 0.5], ["Ga", "2h", 0.5, 0.5, 0.1292], ["Ga", "2h", 0.5, 0.5, 0.3916]], "relaxed_in": "r²SCAN", "starting_structure": "a calculated one from the Alexandria database"}, "ground_state": {"method": "r²SCAN", "program": "dft", "energy_above_hull_meV_per_atom": 75, "magnetic_order": "none"}, "notes_on_the_results": {"notes": ["At Ga2, a coarser mesh of k-points changes the gradient by 19%.", "By Löwdin's projections, Ga1's p orbital along the axis of Vzz holds 0.73 electrons, and the two across it 0.69 each on average; Ga2's p orbital along the axis of Vzz holds 0.72 electrons, and the two across it 0.75 each on average. These counts move charge from anions to cations, so they compare only between sites with like neighbours, and to about 0.03 electron. In our tests an imbalance of under 0.2 electron followed the gradient poorly.", "At La1, La2 and Y, a coarser mesh of k-points may change the gradient by up to a quarter, or by 0.04 × 10²¹ V/m² where it is small."]}, "run_times": {"this_property": ["r²SCAN single point with electric field gradients (8 atoms, 1,936 k-points): 15 s on 16 vCPUs (AMD EPYC).", "r²SCAN single point with electric field gradients (8 atoms, 864 k-points): 24 s on 4 vCPUs (AMD EPYC).", "r²SCAN single point (8 atoms, 484 k-points): 24 s on 4 vCPUs (AMD EPYC).", "Together these used 7.2 vCPU-minutes."]}}